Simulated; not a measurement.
{"formula": "Ba2CaSe3", "space_group": "P-3m1", "property": "orbital make-up of the electronic states", "method": {"name": "r²SCAN+rVV10, with Löwdin's projections of the states", "program": "our DFT code", "known_error": "In our tests on 61 crystals, our DFT code and VASP agreed within 0.05 eV on a centre and 1 point on a share nine times in ten, but another choice of orbitals often changes a share by 10 to 60% of itself, and typically moves a centre by 0.1 eV, or by 0.3 for an early metal's d and 0.7 for a metal's p."}, "notes": ["Our DFT code projects the states on free atoms' orbitals, made orthogonal by Löwdin's method, and our own script averages over energy, so counts and shares are approximate.", "A shell's centre is the mean energy of the middle 80% of its filled states, over all its element's atoms, and its marks are the means around their 10% and 90% points. Its count includes its share of the bonds, so a formally empty shell has one too.", "Energies are from the valence-band top, and states are counted down to −17 eV. A shell may have gaps between its marks, so its centre is a mean and needn't be a level. Weight in a distant band can pull a mark far out, and the centre too.", "The shares of the highest filled and the lowest empty state are means over any states that are degenerate with them. Those within 0.3 eV can differ, since a flatter band nearby can outweigh that state.", "The rest of the states lies in shells that aren't named, such as most elements' outer s, or in no orbital, as between the atoms. Most metals' empty p shells aren't projected on, so their neighbours' counts and shares take in part of that weight.", "The empty d shells of Ba and Ca are projected on for the shares, and not for the counts.", "The d shells of Ba and Ca are wide enough to take in part of the neighbours' states, so their weight in the filled states can be too high.", "These states are calculated without spin–orbit coupling, which would split Ba 5p and Se 4p.", "The remaining notes are on the crystal's structure and ground state.", "The gap in r²SCAN+rVV10 is typically 20 to 30% too narrow, by our tests."], "values": {"filled_shells": {"Ba 5p": {"electrons_per_atom": 6.0, "centre_eV": -12.01, "lower_mark_eV": -12.6, "upper_mark_eV": -10.8}, "Se 4p": {"electrons_per_atom": 5.4, "centre_eV": -1.09, "lower_mark_eV": -2.0, "upper_mark_eV": -0.5}}, "shares_within_0.3_eV_of_the_valence_band_top_percent": {"Se 4p": 91, "Ba 5d": 5, "Ca 3d": 1, "the rest": 3}, "shares_within_0.3_eV_of_the_conduction_band_bottom_percent": {"Ba 5d": 78, "Ca 3d": 17, "Se 4p": 3, "the rest": 3}, "shares_of_the_highest_filled_state_percent": {"Se 4p": 97, "the rest": 3}, "shares_of_the_lowest_empty_state_percent": {"Ba 5d": 79, "Ca 3d": 18, "Se 4p": 1, "the rest": 2}}, "structure": {"cell": {"a": 4.502, "c": 11.091}, "sites": [["Ba", "2d", "1/3", "2/3", 0.322], ["Ca", "1a", 0, 0, 0], ["Se", "1b", 0, 0, 0.5], ["Se", "2d", "1/3", "2/3", 0.856]], "relaxed_in": "r²SCAN+rVV10", "starting_structure": "a calculated one from the Open Quantum Materials Database"}, "ground_state": {"method": "r²SCAN+rVV10", "program": "our DFT code", "energy_above_hull_meV_per_atom": 37, "magnetic_order": "none"}, "notes_on_the_results": {"notes": ["The highest energy at which Ba 5p holds most of the states is −11.82 eV, and the next band begins 0.35 eV above that."]}, "run_times": {"this_property": ["Our DFT code, r²SCAN+rVV10 single point with density of states, 2 runs (6 atoms, 147 k-points, 980-point k-mesh for the density of states): 11 to 12 s each on 16 vCPUs (AMD EPYC).", "Of these, the runs added for the analysis of the shells (methods run: r²SCAN+rVV10) used 3.2 vCPU-minutes.", "Of these, the runs added for the analysis of the band edges (methods run: r²SCAN+rVV10) used 2.9 vCPU-minutes.", "A calculation may also rest on runs that weren't added for it."]}}